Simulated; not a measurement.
{"material": "amorphous Ga₂Ti₂O₇ on monolayer MoSe₂", "family": "amorphous insulators on monolayer channels", "design": {"channel": "MoSe2", "host": "Ga", "guest": "Ti", "share": 0.5, "nitrogen": 0}, "what": "one periodic stack of amorphous Ga₂Ti₂O₇ and monolayer MoSe₂, with two interfaces", "formula": "Ga24Mo12Ti24H8O88Se24", "method": "A stack is periodic, with one perfect trigonal prismatic sheet of 12 formula units between the two faces of a film of the insulator. The film was melted and quenched alone by the learned potential PET-MAD, with every mass set to 25 u, and four hydrogens on each face, which extra anions balance (two H₂O in an oxide). Restraints kept it within 21 Å, the anions apart, and each hydrogen on an anion near its face. That potential, with D3's dispersion, laid the sheet on the film and set the stack's height. Then r²SCAN+rVV10 relaxed its atoms for up to about eight steps at Γ, and r²SCAN at one other k-point lined up the sheet and the film's middle by the potentials at their atoms. The insulator's edges are medians over 6 cells of the glass alone, which PET-MAD quenched and r²SCAN relaxed. They are from PBE0 with 1/ε∞ of exact exchange, in one snapshot of PET-MAD's zero-point and 300 K vibrations. The sheet is cut from the 2H crystal, as r²SCAN+rVV10 relaxes that. Its edges are the free sheet's in HSE06, each moved as spin–orbit coupling moves r²SCAN's. The code is our DFT code, but for the crystal, the spin–orbit shifts and the glass's ε∞, which are VASP's.", "check_against_measurements": {"summary": "This method failed its check, against 20 barriers for holes by photoemission on MoS₂ and WS₂ of one or more layers. A change of insulator was 1.31 eV off (root mean square), where 0.5 was allowed and predicting no change gives 1.28. The values were 1.0 eV off, and the worst, one each of TiO₂ and ZnO, 2.5 eV. Three changes of channel on silica were 0.95 eV off, against 0.57. Six conduction edges by internal photoemission were from 0.4 eV too low to 1.4 eV too high. These figures are from before hydrogen was tethered to the anions in the melt. The channel's gap, which the barrier for electrons subtracts, is unchecked, as are the density, the permittivity and the bonds.", "properties": {}}, "caveats": ["The barriers rest on the dipoles of the film's faces, which the potential and the assumed amount of hydrogen set, and the standard errors leave that out. The potential feels no long-range field, and nothing keeps a film unpolarised. So a stack's barriers are for the film's middle, between faces whose own can differ by 2 eV. An insulator that is grown on a sheet may meet it quite differently, and its screening of the sheet's gap isn't included.", "A stack has a gap if r²SCAN gives it over 0.3 eV at its one k-point. The others are averaged in, and the mean is unsound if they are the majority.", "By our own rule, a cell is partly crystallised if its cations' strongest Bragg peak is over half a perfect crystal's. Glassy ones have 0.15 to 0.4 of it, and some lie between.", "The hybrid's gaps of these glasses can miss those of real films by about 2 eV either way. Silica's is 9.9 eV against a measured 8.9 (Afanas'ev and Stesmans, 2000).", "The quick quench leaves defects in some films, such as molecules of water, or silicon with under four anions."], "this_stack": {"electron_barrier_ev": 0.291, "hole_barrier_ev": 3.272, "r2scan_gap_at_one_k_point_ev": 1.029}, "mean_of_all_stacks": {"electron_barrier_ev": 0.623, "hole_barrier_ev": 2.94, "percent_with_a_gap": 100.0}, "partly_crystallised": false, "strongest_bragg_peak_of_the_cations": 0.339, "closest_pair_across_without_hydrogen": {"atoms": "Se–O", "angstrom": 3.0}, "hydrogens_on_no_anion": 0, "oxygens_with_two_or_more_hydrogens": 1, "quench_ps": 14.7, "structure_from_learned_potential": {"lattice_angstrom": [[11.46, 0.0, 0.0], [-5.73, 9.924, 0.0], [0.0, 0.0, 26.574]], "sites_fractional": [["Mo", 0.1503, 0.6603, 0.069], ["Se", 0.8189, 0.3297, 0.0063], ["Se", 0.8163, 0.3253, 0.1309], ["Mo", 0.3177, 0.994, 0.0681], ["Se", 0.9816, 0.6578, 0.0081], ["Se", 0.984, 0.6614, 0.1318], ["Mo", 0.1507, 0.161, 0.0685], ["Se", 0.8179, 0.8264, 0.0054], ["Se", 0.8176, 0.8282, 0.1303], ["Mo", 0.3179, 0.4943, 0.0687], ["Se", 0.9851, 0.1616, 0.0059], ["Se", 0.9828, 0.1591, 0.1304], ["Mo", 0.4827, 0.8263, 0.0672], ["Se", 0.1508, 0.4944, 0.0066], ["Se", 0.1505, 0.4933, 0.131], ["Mo", 0.4841, 0.3279, 0.0688], ["Se", 0.1502, 0.9936, 0.0064], ["Se", 0.1514, 0.9945, 0.1307], ["Mo", 0.6508, 0.661, 0.0684], ["Se", 0.3176, 0.3279, 0.0066], ["Se", 0.3171, 0.3271, 0.1309], ["Mo", 0.8176, 0.9936, 0.0674], ["Se", 0.4838, 0.6595, 0.0058], ["Se", 0.4846, 0.6623, 0.1305], ["Mo", 0.6504, 0.162, 0.0674], ["Se", 0.3148, 0.8261, 0.0054], ["Se", 0.3184, 0.8282, 0.1304], ["Mo", 0.8163, 0.4934, 0.0699], ["Se", 0.4833, 0.1616, 0.0057], ["Se", 0.4843, 0.1608, 0.1305], ["Mo", 0.9835, 0.8266, 0.0687], ["Se", 0.6516, 0.4941, 0.0068], ["Se", 0.6492, 0.4946, 0.1314], ["Mo", 0.9842, 0.3271, 0.0686], ["Se", 0.6506, 0.9942, 0.0051], ["Se", 0.6493, 0.9949, 0.1277], ["O", 0.7457, 0.0195, 0.321], ["O", 0.663, 0.8249, 0.7228], ["O", 0.435, 0.3646, 0.7909], ["O", 0.2898, 0.9282, 0.6381], ["O", 0.0932, 0.826, 0.7159], ["O", 0.789, 0.7389, 0.6325], ["O", 0.8028, 0.8457, 0.4498], ["Ti", 0.776, 0.884, 0.2867], ["Ga", 0.5449, 0.5474, 0.294], ["O", 0.5372, 0.0259, 0.3532], ["Ga", 0.4362, 0.2371, 0.2946], ["O", 0.2587, 0.9566, 0.5472], ["Ti", 0.6553, 0.6766, 0.6881], ["Ti", 0.5194, 0.3884, 0.5741], ["Ga", 0.2399, 0.2106, 0.5378], ["O", 0.9154, 0.1377, 0.4936], ["O", 0.8119, 0.3388, 0.491], ["O", 0.9106, 0.8998, 0.5357], ["O", 0.2462, 0.1324, 0.478], ["O", 0.8508, 0.6095, 0.5211], ["Ga", 0.9095, 0.3817, 0.3683], ["O", 0.5224, 0.1675, 0.7963], ["Ga", 0.1859, 0.4388, 0.5647], ["O", 0.6071, 0.0079, 0.6654], ["O", 0.2459, 0.9036, 0.829], ["O", 0.2776, 0.6047, 0.4099], ["Ti", 0.6905, 0.7019, 0.4038], ["O", 0.0384, 0.5411, 0.339], ["Ti", 0.0535, 0.2581, 0.7146], ["O", 0.7322, 0.9481, 0.2268], ["O", 0.3336, 0.0569, 0.2931], ["Ti", 0.1606, 0.7977, 0.5896], ["Ga", 0.2534, 0.9663, 0.4759], ["Ga", 0.4543, 0.4432, 0.4618], ["O", 0.1417, 0.6715, 0.6449], ["Ti", 0.543, 0.9072, 0.7188], ["O", 0.3092, 0.7917, 0.3473], ["O", 0.8703, 0.5058, 0.6233], ["Ga", 0.3471, 0.0248, 0.7834], ["Ti", 0.1279, 0.6879, 0.3743], ["O", 0.7312, 0.2885, 0.7063], ["O", 0.7858, 0.4184, 0.3994], ["O", 0.4148, 0.719, 0.5137], ["O", 0.4967, 0.952, 0.5751], ["O", 0.5448, 0.6172, 0.4433], ["O", 0.3971, 0.5788, 0.313], ["O", 0.162, 0.4688, 0.6853], ["Ti", 0.5066, 0.9137, 0.5053], ["Ga", 0.6336, 0.3207, 0.6646], ["O", 0.6306, 0.5493, 0.3541], ["O", 0.3853, 0.3914, 0.5254], ["Ga", 0.8692, 0.2348, 0.4554], ["O", 0.6492, 0.8743, 0.5397], ["Ti", 0.5151, 0.6841, 0.565], ["O", 0.5487, 0.1091, 0.5036], ["O", 0.2525, 0.0968, 0.7499], ["O", 0.9381, 0.2534, 0.6675], ["O", 0.8469, 0.0142, 0.6123], ["O", 0.6829, 0.0372, 0.7644], ["O", 0.8323, 0.8361, 0.354], ["O", 0.4767, 0.5453, 0.6939], ["Ti", 0.2308, 0.6698, 0.4838], ["O", 0.7649, 0.1549, 0.5737], ["O", 0.0998, 0.5945, 0.8229], ["Ti", 0.2694, 0.1734, 0.4047], ["O", 0.5854, 0.7962, 0.373], ["Ga", 0.3522, 0.9731, 0.3476], ["Ti", 0.0104, 0.9207, 0.3377], ["Ti", 0.9258, 0.9039, 0.6073], ["O", 0.6417, 0.9645, 0.4553], ["Ti", 0.6564, 0.99, 0.3855], ["O", 0.1197, 0.2502, 0.5686], ["O", 0.3785, 0.7422, 0.6966], ["Ga", 0.0958, 0.994, 0.7119], ["Ga", 0.4044, 0.6999, 0.3628], ["O", 0.8683, 0.2975, 0.3041], ["O", 0.8129, 0.3372, 0.8116], ["Ti", 0.9067, 0.7761, 0.4844], ["Ti", 0.6745, 0.2304, 0.5417], ["O", 0.9912, 0.7673, 0.5918], ["O", 0.8006, 0.6353, 0.4341], ["O", 0.0907, 0.6449, 0.4408], ["Ga", 0.8031, 0.9638, 0.7652], ["O", 0.958, 0.9422, 0.2758], ["O", 0.3974, 0.9384, 0.7372], ["O", 0.6623, 0.7128, 0.269], ["O", 0.4665, 0.2633, 0.6906], ["Ga", 0.3429, 0.5776, 0.6707], ["O", 0.7738, 0.1769, 0.3949], ["Ti", 0.8106, 0.5993, 0.5934], ["Ga", 0.9337, 0.6705, 0.7403], ["O", 0.3444, 0.863, 0.4688], ["Ga", 0.4012, 0.0636, 0.5937], ["Ga", 0.9793, 0.4462, 0.7879], ["O", 0.1178, 0.0886, 0.3693], ["Ga", 0.1884, 0.4295, 0.4325], ["O", 0.0818, 0.8116, 0.35], ["Ti", 0.7578, 0.4693, 0.4687], ["O", 0.3436, 0.5565, 0.5989], ["O", 0.6177, 0.2783, 0.3158], ["O", 0.187, 0.4838, 0.498], ["O", 0.0392, 0.3276, 0.7708], ["O", 0.0144, 0.3478, 0.4134], ["O", 0.9521, 0.7264, 0.8053], ["Ga", 0.2536, 0.8139, 0.6936], ["O", 0.598, 0.5874, 0.5583], ["Ga", 0.9422, 0.2118, 0.5991], ["O", 0.5754, 0.2179, 0.6034], ["O", 0.3115, 0.0307, 0.4075], ["Ti", 0.3599, 0.2858, 0.73], ["O", 0.9727, 0.0551, 0.7322], ["O", 0.4615, 0.3861, 0.2627], ["O", 0.0274, 0.4091, 0.5929], ["Ti", 0.0943, 0.743, 0.8408], ["Ga", 0.8014, 0.9599, 0.4984], ["Ga", 0.6166, 0.3841, 0.3731], ["O", 0.2903, 0.3499, 0.4263], ["O", 0.9735, 0.5344, 0.7248], ["O", 0.3616, 0.2111, 0.584], ["O", 0.812, 0.8965, 0.8242], ["Ga", 0.6997, 0.2135, 0.7685], ["O", 0.6413, 0.1035, 0.243], ["O", 0.2182, 0.2765, 0.6979], ["Ti", 0.0226, 0.4889, 0.6591], ["O", 0.6336, 0.4686, 0.6302], ["O", 0.0721, 0.0026, 0.6436], ["O", 0.6466, 0.3884, 0.5332], ["O", 0.164, 0.6853, 0.5424], ["O", 0.5774, 0.388, 0.4441], ["Ti", 0.6552, 0.964, 0.6056], ["O", 0.5773, 0.7742, 0.625], ["O", 0.4185, 0.2749, 0.3637], ["O", 0.0703, 0.858, 0.4642], ["Ti", 0.6792, 0.1534, 0.3054], ["O", 0.7636, 0.6391, 0.7231], ["O", 0.0662, 0.751, 0.909], ["H", 0.8982, 0.3668, 0.2788], ["H", 0.6769, 0.8719, 0.2056], ["H", 0.3102, 0.5011, 0.3069], ["H", 0.6749, 0.0375, 0.2324], ["H", 0.8516, 0.8393, 0.8206], ["H", 0.4054, 0.4108, 0.813], ["H", 0.0885, 0.8392, 0.9207], ["H", 0.5264, 0.2493, 0.8084]]}, "structure_after_r2scan": {"lattice_angstrom": [[11.46, 0.0, 0.0], [-5.73, 9.924, 0.0], [0.0, 0.0, 26.574]], "sites_fractional": [["Mo", 0.074, 0.6212, 0.0656], ["Se", 0.7406, 0.2883, 0.0029], ["Se", 0.7414, 0.2878, 0.1281], ["Mo", 0.2418, 0.9545, 0.0657], ["Se", 0.9061, 0.6192, 0.0034], ["Se", 0.9076, 0.6208, 0.1285], ["Mo", 0.0746, 0.1215, 0.0651], ["Se", 0.7412, 0.7871, 0.0028], ["Se", 0.7406, 0.7867, 0.1273], ["Mo", 0.2409, 0.4542, 0.0654], ["Se", 0.9078, 0.1215, 0.0024], ["Se", 0.9089, 0.1224, 0.1272], ["Mo", 0.4074, 0.787, 0.0655], ["Se", 0.0745, 0.4552, 0.0028], ["Se", 0.074, 0.4541, 0.1279], ["Mo", 0.4074, 0.2874, 0.0657], ["Se", 0.0747, 0.954, 0.0033], ["Se", 0.0747, 0.9548, 0.1279], ["Mo", 0.5736, 0.6203, 0.0654], ["Se", 0.2415, 0.2881, 0.0028], ["Se", 0.2406, 0.2874, 0.1281], ["Mo", 0.7415, 0.9548, 0.065], ["Se", 0.4074, 0.6207, 0.0029], ["Se", 0.4073, 0.6204, 0.1281], ["Mo", 0.5744, 0.1217, 0.0655], ["Se", 0.2414, 0.7874, 0.0032], ["Se", 0.2411, 0.7875, 0.1282], ["Mo", 0.7405, 0.4541, 0.0659], ["Se", 0.4077, 0.1211, 0.003], ["Se", 0.4081, 0.1215, 0.1284], ["Mo", 0.9078, 0.787, 0.0656], ["Se", 0.5742, 0.4538, 0.0031], ["Se", 0.5736, 0.4541, 0.1283], ["Mo", 0.9076, 0.288, 0.0651], ["Se", 0.574, 0.9545, 0.0028], ["Se", 0.5736, 0.9544, 0.1272], ["O", 0.7626, 0.0292, 0.3212], ["O", 0.6841, 0.8386, 0.7223], ["O", 0.4724, 0.3713, 0.7891], ["O", 0.3112, 0.9373, 0.6385], ["O", 0.1128, 0.836, 0.7158], ["O", 0.8097, 0.7496, 0.6317], ["O", 0.822, 0.8554, 0.451], ["Ti", 0.7925, 0.8919, 0.2909], ["Ga", 0.5602, 0.5567, 0.2953], ["O", 0.5573, 0.0385, 0.3555], ["Ga", 0.4563, 0.2478, 0.2953], ["O", 0.2786, 0.9653, 0.548], ["Ti", 0.6745, 0.6902, 0.6874], ["Ti", 0.5389, 0.3953, 0.5748], ["Ga", 0.2593, 0.2217, 0.5381], ["O", 0.9357, 0.1475, 0.4949], ["O", 0.8332, 0.3497, 0.4918], ["O", 0.93, 0.9118, 0.5361], ["O", 0.2658, 0.1418, 0.4789], ["O", 0.8697, 0.6185, 0.5214], ["Ga", 0.9271, 0.3868, 0.3681], ["O", 0.5374, 0.1738, 0.7985], ["Ga", 0.2051, 0.4501, 0.5658], ["O", 0.6253, 0.0173, 0.6661], ["O", 0.2579, 0.9106, 0.8314], ["O", 0.3041, 0.6188, 0.4135], ["Ti", 0.7076, 0.7113, 0.4053], ["O", 0.0595, 0.5491, 0.3409], ["Ti", 0.0747, 0.2717, 0.7158], ["O", 0.7485, 0.962, 0.2275], ["O", 0.3498, 0.0675, 0.2954], ["Ti", 0.1804, 0.8068, 0.59], ["Ga", 0.2732, 0.9766, 0.4767], ["Ga", 0.475, 0.4528, 0.4626], ["O", 0.1607, 0.6823, 0.6462], ["Ti", 0.5621, 0.9172, 0.7198], ["O", 0.3266, 0.802, 0.3491], ["O", 0.8924, 0.5189, 0.6243], ["Ga", 0.3633, 0.0294, 0.7861], ["Ti", 0.1443, 0.6982, 0.3749], ["O", 0.7443, 0.2951, 0.7079], ["O", 0.8074, 0.4305, 0.3998], ["O", 0.4344, 0.7298, 0.5156], ["O", 0.5183, 0.9638, 0.5758], ["O", 0.5647, 0.6283, 0.446], ["O", 0.4137, 0.5893, 0.3151], ["O", 0.1811, 0.4792, 0.6867], ["Ti", 0.5274, 0.9245, 0.5057], ["Ga", 0.6472, 0.3271, 0.666], ["O", 0.647, 0.5603, 0.3559], ["O", 0.4062, 0.4012, 0.5264], ["Ga", 0.8947, 0.2487, 0.4569], ["O", 0.6695, 0.8849, 0.5409], ["Ti", 0.5337, 0.6918, 0.566], ["O", 0.5691, 0.1198, 0.5037], ["O", 0.2689, 0.1027, 0.7525], ["O", 0.9569, 0.2623, 0.6686], ["O", 0.8665, 0.0237, 0.6137], ["O", 0.7002, 0.0467, 0.7656], ["O", 0.8513, 0.851, 0.3558], ["O", 0.4983, 0.5588, 0.6943], ["Ti", 0.2514, 0.6797, 0.4845], ["O", 0.7858, 0.1655, 0.5747], ["O", 0.1109, 0.6042, 0.824], ["Ti", 0.288, 0.1827, 0.4054], ["O", 0.6059, 0.8064, 0.3735], ["Ga", 0.3734, 0.9844, 0.3486], ["Ti", 0.0294, 0.9325, 0.3386], ["Ti", 0.9471, 0.9145, 0.6074], ["O", 0.6613, 0.9729, 0.456], ["Ti", 0.6785, 0.0043, 0.3855], ["O", 0.1404, 0.2615, 0.5703], ["O", 0.3981, 0.7524, 0.697], ["Ga", 0.1139, 0.0032, 0.7134], ["Ga", 0.4239, 0.7129, 0.3639], ["O", 0.8869, 0.3056, 0.3038], ["O", 0.8271, 0.3457, 0.8131], ["Ti", 0.9258, 0.7862, 0.4855], ["Ti", 0.6951, 0.2405, 0.542], ["O", 0.0112, 0.7787, 0.5908], ["O", 0.8201, 0.6468, 0.4347], ["O", 0.1115, 0.6551, 0.4415], ["Ga", 0.8233, 0.9771, 0.7651], ["O", 0.9723, 0.951, 0.2772], ["O", 0.4147, 0.9465, 0.7388], ["O", 0.6807, 0.7232, 0.2718], ["O", 0.4745, 0.2602, 0.6876], ["Ga", 0.3618, 0.5868, 0.672], ["O", 0.7986, 0.1884, 0.3967], ["Ti", 0.8295, 0.6092, 0.5938], ["Ga", 0.9523, 0.6811, 0.7401], ["O", 0.3638, 0.8725, 0.4702], ["Ga", 0.4221, 0.0723, 0.5943], ["Ga", 0.9933, 0.4551, 0.7895], ["O", 0.1345, 0.0984, 0.3705], ["Ga", 0.2111, 0.4417, 0.4333], ["O", 0.0959, 0.8201, 0.35], ["Ti", 0.7789, 0.4793, 0.4688], ["O", 0.3629, 0.566, 0.6002], ["O", 0.6355, 0.2924, 0.3168], ["O", 0.2063, 0.4931, 0.4992], ["O", 0.0529, 0.3369, 0.7718], ["O", 0.0374, 0.3612, 0.4143], ["O", 0.9671, 0.7408, 0.8043], ["Ga", 0.2736, 0.8247, 0.6943], ["O", 0.6182, 0.5957, 0.5594], ["Ga", 0.9626, 0.2226, 0.6002], ["O", 0.5955, 0.2288, 0.6034], ["O", 0.3279, 0.0383, 0.4084], ["Ti", 0.3784, 0.287, 0.7314], ["O", 0.9937, 0.0679, 0.7327], ["O", 0.4783, 0.3966, 0.2643], ["O", 0.0468, 0.42, 0.5942], ["Ti", 0.1034, 0.7517, 0.8426], ["Ga", 0.8195, 0.9702, 0.4986], ["Ga", 0.6362, 0.3948, 0.3735], ["O", 0.3106, 0.3596, 0.4279], ["O", 0.9893, 0.5423, 0.7253], ["O", 0.3816, 0.2192, 0.5835], ["O", 0.8296, 0.9036, 0.8229], ["Ga", 0.7138, 0.2213, 0.7704], ["O", 0.6458, 0.11, 0.2452], ["O", 0.2416, 0.2903, 0.7009], ["Ti", 0.0415, 0.5006, 0.6603], ["O", 0.6529, 0.4765, 0.6312], ["O", 0.0919, 0.0122, 0.6449], ["O", 0.6671, 0.3981, 0.5338], ["O", 0.1825, 0.6931, 0.5436], ["O", 0.5986, 0.3984, 0.445], ["Ti", 0.6764, 0.9747, 0.6065], ["O", 0.5983, 0.7835, 0.6257], ["O", 0.4363, 0.2844, 0.3653], ["O", 0.0897, 0.8663, 0.4654], ["Ti", 0.6947, 0.164, 0.3029], ["O", 0.7836, 0.6523, 0.7219], ["O", 0.0582, 0.7509, 0.9088], ["H", 0.9291, 0.3723, 0.2777], ["H", 0.7085, 0.8979, 0.2005], ["H", 0.3263, 0.5247, 0.302], ["H", 0.7024, 0.0178, 0.231], ["H", 0.8732, 0.8498, 0.8192], ["H", 0.4855, 0.4476, 0.8085], ["H", 0.0722, 0.8341, 0.9233], ["H", 0.5385, 0.2575, 0.8072]]}, "definitions": "The barrier for holes is the channel's valence edge less the insulator's, and that for electrons is the insulator's conduction edge less the channel's. By our own rule, the glass's valence edge passes over one filled level for every 20 anions, which in oxides usually puts it 0.2 to 0.7 eV under the highest, and with nitrogen can put it further. Its conduction edge passes over up to as many empty levels that are spread over fewer than ten atoms.", "run_times": ["r²SCAN and HSE06 on the channel in our DFT code, 2 runs (3 to 12 atoms): 10 to 58 s each on 16 vCPUs (AMD EPYC).", "melt, quench and vibrations of the glass with PET-MAD, 6 runs (110 atoms): 2,395 to 4,242 s each on 4 vCPUs (AMD EPYC).", "r²SCAN relaxation of the glass in our DFT code, 6 runs (110 atoms): 220 to 949 s each on 16 vCPUs (AMD EPYC, Intel Xeon).", "levels of the glass in our DFT code, once with HSE06 and twice with dielectric-dependent PBE0, 6 runs (110 atoms): 337 to 811 s each on 16 vCPUs (AMD EPYC, Intel Xeon).", "melt and quench of the film with PET-MAD, 16 runs (144 atoms): 2,376 to 3,022 s each on 4 vCPUs (AMD EPYC).", "relaxation of the sheet on the film with PET-MAD and D3, 16 runs (180 atoms): 436 to 710 s each on 4 vCPUs (AMD EPYC).", "r²SCAN+rVV10 relaxation of the stack in our DFT code, 16 runs (180 atoms): 80 to 238 s each on 16 vCPUs (AMD EPYC, Intel Xeon)."]}